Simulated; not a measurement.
{"formula": "CuCr2Se4", "space_group": "Fd-3m", "property": "magnetic ground state among collinear orders", "method": {"name": "r²SCAN", "program": "dft", "known_error": "On metals of V to Ni other than oxides and halides in our tests, it told rightly whether a magnet has a net moment or is an antiferromagnet in 82 of 96, made strong magnets' net moments 14% too large on average, and gave moments to 13 of 22 that have no magnetic order. Its competing phases and elements may have used one too. Put on one zero, their energies agreed within 0.13 meV per atom in nine of ten, but about one magnetic run in fifty ended in another state."}, "notes": ["The moments are spins alone, and a site's is that within a sphere whose radius is about 0.4 of its atom's shortest bond.", "The polarisation is averaged over about 0.1 eV.", "Moments that are too large can reverse the polarisation's sign, as they do in iron.", "In our tests r²SCAN made most magnetic metals' net moments too large, a few by over half. A weak moment can be several times too large, and even a large one may not be real.", "Without a U, r²SCAN can turn an insulating sulfide or selenide with moments into a metal, as r²SCAN did GaV₄S₈ in our tests, though most such metals had no gap in HSE06 either."], "caution": "Some of these results are doubtful; see the notes after them.", "values": {"magnetic_order": "ferromagnetic", "kind_of_order_is_decided_in_this_method": true, "net_moment_μB_per_formula_unit": 5.26, "magnetisation_T": 0.44, "site_moments_μB": {"Cu": -0.16, "Cr": 2.86, "Se": -0.16}, "spin_polarisation_at_fermi_level_percent": 52, "list_of_orders": [{"order": "parallel spins", "energy_meV_per_magnetic_atom": 0}, {"order": "spins opposed in 1/4 of the Cr–Cr pairs at 3.67 Å and half at 6.35 Å", "energy_meV_per_magnetic_atom": 44}, {"order": "spins opposed in 1/3 of the Cr–Cr pairs at 3.67 Å and 2/3 at 6.35 Å", "energy_meV_per_magnetic_atom": 52}, {"order": "spins opposed in 2/3 of the Cr–Cr pairs at 3.67 Å and 1/3 at 6.35 Å", "energy_meV_per_magnetic_atom": 74}]}, "measured": ["The measured magnetic order is ferromagnetic, perhaps in a conical pattern, by muon spin rotation and magnetisation, on a polycrystal (Sadrollahi et al., arXiv:2402.01562, 2024).", "The measured net moment is 5.03 ± 0.13 μB per formula unit, at 4.2 K, by magnetisation measurement (quoted by Kimura et al., Physical Review B, 2001).", "The measured ordered moment of its Cr atoms is 2.64 μB, by polarised neutron diffraction, on a single crystal (Yamashita et al., Journal of the Physical Society of Japan, 1979).", "A real order can be non-collinear, or repeat over a longer distance than any of the few arrangements that are calculated.", "A measured moment includes the orbital part, which a calculation without spin–orbit coupling leaves out.", "An ordered moment that is measured by neutrons includes the orbital part, and in an antiferromagnet is lowered by zero-point fluctuations of the spins, while a calculated one is the spin within a sphere.", "Measured: ordered moment 2.81 μB (for Cr, neutron diffraction).", "Measured: ordered moment 2.3179 μB (spinel, for Cr, 298 K, B site).", "Measured: saturation moment per atom 0.706 μB (normal spinel).", "Measured: saturation moment per atom 0.706 μB (spinel, 4 K).", "Measured: saturation moment per atom 0.7243 μB (single crystal, saturation magnetization).", "Measured: saturation moment per atom 0.68 μB (5 K, magnetometry)."], "structure": {"origin_choice": 2, "cell": {"a": 10.375}, "sites": [["Cu", "8a", 0.125, 0.125, 0.125], ["Cr", "16d", 0.5, 0.5, 0.5], ["Se", "32e", 0.2571, 0.2571, 0.2571]], "relaxed_in": "r²SCAN", "starting_structure": "a measured one from the Crystallography Open Database"}, "ground_state": {"method": "r²SCAN", "program": "dft", "energy_above_hull_meV_per_atom": 0}, "notes_on_the_results": {"notes": ["By their coarse meshes of k-points, the list's energies can be several meV off.", "This is the lowest state found from six collinear starts. The list's distances and energies, per Cr, are from rougher runs with fewer k-points, on the structure relaxed from parallel spins. With the two compared states relaxed and with the full k-points, the best other state lies 38 meV per Cr higher. The list leaves out further states, from +91 up."]}}